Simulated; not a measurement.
{"property": "core-level binding energies and their shifts (XPS)", "surface": "hydroxylated bixbyite In₂O₃(111), with 3.4 bridging OH per nm²", "species": "MoF6 (molybdenum hexafluoride), after a reaction on the surface. It is split into F5MoO (with O from the slab, bonded to the surface's In) and F (bonded to the surface's In). Within the adsorbate 1 Mo–F bond opened. Within the slab 3 In–O bonds opened.", "structure_from": "r²SCAN+rVV10 in our DFT code relaxed it, after a search with a learned potential. That search was for the whole adsorbate and met this product on the way, so other products may lie lower, and the barrier to it wasn't calculated. In that functional it lies at -3.15 eV from the clean slab and the free adsorbate.", "series": ["Core levels of the products of the adsorption of compounds of Mo on hydroxylated bixbyite In₂O₃(111), with 3.4 bridging OH per nm², changing the ligands", "Core levels of the products of the adsorption of the compounds MF6 on hydroxylated bixbyite In₂O₃(111), with 3.4 bridging OH per nm², changing the central atom M", "Core levels of the products of the adsorption of MoF6 on hydroxylated crystalline oxides, changing the oxide", "Core levels of the products of the adsorption of MoF6 on bixbyite In₂O₃(111), changing how the surface is ended"], "slab": "The slab was cut from the bulk crystal, with 3 trilayers, of which the lowest is held. Water was split on it, at places that were sought with the learned potential PET-MAD and ranked in r²SCAN+rVV10. Its back has the same ending, which is held too. Here its cell has 12 H, 78 O, 48 In, Mo and 6 F in all, on 1.78 nm², which makes 0.56 of the added species per nm².", "definition": "A binding energy is the energy that takes one electron out of that atom's core shell, with the other electrons relaxed and the nuclei held, as in the main line of an X-ray photoelectron spectrum (XPS). It counts from the clean face's vacuum level, with the substrate's own lines held where they are on the clean face, as spectra are aligned in practice. A measured spectrum counts from the sample's Fermi level, and so lies several eV lower, so it's the distances between the lines here, the substrate's included, that compare with one. A shift is this line less the other, so that a positive one is a higher binding energy. Its initial-state part is the change in the depth of the shell's Kohn–Sham level without a hole, and its final-state part is the rest, which is negative where the hole is better screened. Satellites, multiplets and vibrations are left out.", "method": "Plane-wave PAW DFT in VASP 6.6.1, in r²SCAN, HSE06 and PBEsol, all on that one structure, with a cutoff of 450 eV, real-space projectors, Gaussian smearing of 0.05 eV, the Γ point, and the Coulomb kernel cut off across the vacuum. The PAW files are H, O, In_d, Mo_sv and F. Each energy is the difference of two self-consistent total energies, with and without the hole (ΔSCF). The hole is spherical and has no spin, and the rest of the core is frozen. The runs have no spin. The electron leaves the slab. Our own classical correction turns the thin slab, with a hole in every cell, into a thick solid with one hole. It treats the hole as a charge in a layered dielectric (after Komsa and Pasquarello, Phys. Rev. Lett. 110, 095505, 2013), whose permittivity is the slab's own answer to a field in r²SCAN. With a hole the bands' fillings are held, with few or no empty bands, so VASP's warnings of too few bands and of their order are expected. The energy is minimised until a step gains under 3 meV, or for at most 16 steps (twice, if those still gain over 30), in PBEsol from the ground state's orbitals, and then in each other functional from the last one's. That aims at the state which grows out of the ground state, though where the hole pulls an empty level down, electrons can drift into it. Charges are Bader's, from critic2, and count the hole's own. They're only a rough guide to a shift, since a hole makes its atom's basin swell, and the border between two atoms of one element moves easily. So a species' gain of Bader electrons overstates what the hole draws from the slab, most of all where its atom is bonded to the surface. A bond here is a distance within about 0.4 Å of the sum of two covalent radii.", "scale": "", "known_errors": "Our lab check was on OH, water and small molecules on oxides, half of them on TiO₂. r²SCAN missed 14 measured shifts between two lines of one element in one sample by 0.30 eV on average, or 11% of their mean size (HSE06 by 0.31 eV and PBEsol by 0.29 eV), and by 1.1 at most, and had the right sign in 14 of the 14 of 0.2 eV or more. It missed 4 distances between lines of unlike elements by 0.34 eV on average, or 0.16% (HSE06 by 0.26 eV and PBEsol by 0.53 eV), and by 0.5 at most. That met our own marks. It had no case like this one, with such a species on this sort of substrate, so these values' errors may be larger. A transition metal's own line in a compound is less sure: r²SCAN missed 6 measured shifts of Ti, Cr, Fe and Co between gases by 0.45 eV on average, or 18% (HSE06 by 0.30 eV). The scale of Mo and In is set in a metallic crystal, and carries over to other materials less well. On such scales r²SCAN's binding energies of gases were off from measurements by -0.1 to +0.1 eV for Sn, -1.2 to -0.3 eV for Ti, -1.1 to -0.3 eV for Cr, +0.3 to +0.4 eV for Fe and +0.2 to +0.9 eV for Co (at most 0.3%), and no other element was tested. A distance between such a line and another element's has that error too, and shifts between like compounds should be surer. On the molecules by which we chose the PAW files, r²SCAN's shifts differed on average from those of all-electron PySCF, whose whole core relaxes, by 0.17 eV for Mo (3%; 4 molecules; 0.04 eV in the final-state part alone), 0.03 eV for F (3%; 8 molecules; 0.01 eV in the final-state part alone), 0.04 eV for In (2%; 3 molecules; 0.08 eV in the final-state part alone) and 0.03 eV for O (2%; 8 molecules; 0.05 eV in the final-state part alone). In tests on a few insulators and semiconductors, a line moved by 0.03 eV on average and 0.16 at most with the holes twice as far apart, at the same coverage (21 holes, in PBEsol); by 0.03 eV on average and 0.10 at most with a thicker slab (9 holes, in PBEsol); by 0.01 eV on average and 0.08 at most with a finer k-mesh (15 holes, in PBEsol); by 0.03 eV on average and 0.13 at most with a cutoff of 600 eV and exact projectors (9 holes, in r²SCAN). Between our thin slabs of one compound, the distance of the substrate's own lines from each other varies by up to about 0.4 eV (0.7 in SrTiO₃). No shift of a surface species from a free molecule was checked against measurements, and such a one also has the error of the face's vacuum level. The lines are for this coverage, and include the field of the species in the other cells. In three PBEsol tests outside metals, a quarter of the coverage moved a line by 0.14 to 0.37 eV, or 14 to 27% of the species' change to the vacuum level. A line also depends on its structure: bonds 0.02 Å shorter moved one molecule's Hf 4f by 0.22 eV.", "substrate": {"about": "Its own lines are of a hole on one atom near the clean slab's middle, which is only 4 Å under its outermost atoms, moved by their initial-state shifts to the mean of that element's atoms there.", "binding_energy_eV": {"In 3d5/2": {"r²SCAN": 448.24, "HSE06": 448.26, "PBEsol": 448.19}, "O 1s": {"r²SCAN": 533.87, "HSE06": 533.83, "PBEsol": 534.06}}, "standard_deviation_of_those_atoms'_levels_in_r²SCAN_eV": {"In": 0.26, "O": 0.22}, "electronic_permittivity_in_the_slab's_middle_in_r²SCAN": 4.3, "change_of_the_vacuum_level_from_the_clean_face's_in_r²SCAN_eV": 0.73}, "lines": [{"line": "Mo 3d5/2", "atom": "Mo1", "which_is": "Mo in F5Mo, bonded to 5 F, and to O of the surface", "atoms_like_it_with_itself": 1, "bond_lengths_ang": {"F": [1.85, 1.86, 1.88, 1.89, 2.12], "surface O": [1.66]}, "height_over_the_clean_face's_outermost_heavy_atom_ang": 2.1, "doubt": "Its energy was slow to settle, probably as electrons drifted into a level that the hole pulls down. So every functional's value may include some or all of that transfer, and a measured line may be split, or lie higher. The functionals differ by over 1 eV, which is far more than usual.", "binding_energy_eV": {"r²SCAN": 237.86, "HSE06": 239.1, "PBEsol": 237.39}, "shifts": [{"from": "free MoF6's Mo bonded to 6 F", "eV": {"r²SCAN": -5.81, "HSE06": -5.73, "PBEsol": -5.52}, "initial-state_part_in_r²SCAN_eV": -2.88, "final-state_part_in_r²SCAN_eV": -2.93}], "in_r²SCAN": {"bader_charge_without_and_with_the_hole_e": [3.03, 2.67], "species'_gain_of_bader_electrons_with_the_hole": 1.04, "correction_for_the_hole's_images_already_included_eV": 1.75}}, {"line": "F 1s", "atom": "F2", "which_is": "F, bonded to 3 In of the surface", "atoms_like_it_with_itself": 1, "bond_lengths_ang": {"surface In": [2.18, 2.19, 2.28]}, "height_over_the_clean_face's_outermost_heavy_atom_ang": -1.2, "binding_energy_eV": {"r²SCAN": 689.21, "HSE06": 689.1, "PBEsol": 689.1}, "shifts": [{"from": "free MoF6's F bonded to Mo", "eV": {"r²SCAN": -3.93, "HSE06": -4.11, "PBEsol": -4.0}, "initial-state_part_in_r²SCAN_eV": -2.64, "final-state_part_in_r²SCAN_eV": -1.29}], "in_r²SCAN": {"bader_charge_without_and_with_the_hole_e": [-0.78, -0.06], "species'_gain_of_bader_electrons_with_the_hole": 0.31, "correction_for_the_hole's_images_already_included_eV": 1.77}}, {"line": "F 1s", "atom": "F3", "which_is": "F in F5Mo, bonded to Mo, and to In of the surface", "atoms_like_it_with_itself": 1, "bond_lengths_ang": {"Mo": [2.12], "surface In": [2.11]}, "height_over_the_clean_face's_outermost_heavy_atom_ang": 0.4, "binding_energy_eV": {"r²SCAN": 689.26, "HSE06": 689.24, "PBEsol": 689.15}, "shifts": [{"from": "free MoF6's F bonded to Mo", "eV": {"r²SCAN": -3.88, "HSE06": -3.97, "PBEsol": -3.95}, "initial-state_part_in_r²SCAN_eV": -3.01, "final-state_part_in_r²SCAN_eV": -0.87}], "in_r²SCAN": {"bader_charge_without_and_with_the_hole_e": [-0.75, -0.02], "species'_gain_of_bader_electrons_with_the_hole": 0.3, "correction_for_the_hole's_images_already_included_eV": 1.96}}, {"line": "F 1s", "atom": "F4", "which_is": "F in F5Mo, bonded to Mo", "atoms_like_it_with_itself": 4, "bond_lengths_ang": {"Mo": [1.86]}, "hydrogen_bonds": ["accepted from O, 2.19 Å from the H"], "height_over_the_clean_face's_outermost_heavy_atom_ang": 2.6, "doubt": "Its energy was slow to settle, probably as electrons drifted into a level that the hole pulls down. So every functional's value may include some or all of that transfer, and a measured line may be split, or lie higher. ", "binding_energy_eV": {"r²SCAN": 689.8, "HSE06": 690.0, "PBEsol": 689.91}, "shifts": [{"from": "free MoF6's F bonded to Mo", "eV": {"r²SCAN": -3.34, "HSE06": -3.22, "PBEsol": -3.19}, "initial-state_part_in_r²SCAN_eV": -2.0, "final-state_part_in_r²SCAN_eV": -1.34}], "in_r²SCAN": {"bader_charge_without_and_with_the_hole_e": [-0.6, 0.04], "species'_gain_of_bader_electrons_with_the_hole": 0.46, "range_of_the_like_atoms'_initial-state_shifts_from_this_one_eV": [-0.06, 0.06], "correction_for_the_hole's_images_already_included_eV": 2.03}}, {"line": "In 3d5/2", "atom": "In5", "which_is": "surface In bonded to 4 O, and to 2 F of the species", "atoms_like_it_with_itself": 1, "bond_lengths_ang": {"O": [2.07, 2.18, 2.19, 2.2], "species F": [2.11, 2.28]}, "height_over_the_clean_face's_outermost_heavy_atom_ang": -1.7, "binding_energy_eV": {"r²SCAN": 448.93, "HSE06": 448.99, "PBEsol": 448.82}, "shifts": [{"from": "the substrate's own line", "eV": {"r²SCAN": 0.69, "HSE06": 0.73, "PBEsol": 0.63}, "initial-state_part_in_r²SCAN_eV": 0.5, "final-state_part_in_r²SCAN_eV": 0.19}], "in_r²SCAN": {"bader_charge_without_and_with_the_hole_e": [1.99, 2.44], "correction_for_the_hole's_images_already_included_eV": 1.73}}, {"line": "O 1s", "atom": "O6", "which_is": "surface O bonded to Mo of the species", "atoms_like_it_with_itself": 1, "bond_lengths_ang": {"species Mo": [1.66]}, "height_over_the_clean_face's_outermost_heavy_atom_ang": 3.5, "doubt": "Its energy was slow to settle, probably as electrons drifted into a level that the hole pulls down. So every functional's value may include some or all of that transfer, and a measured line may be split, or lie higher. ", "binding_energy_eV": {"r²SCAN": 536.35, "HSE06": 536.81, "PBEsol": 536.32}, "shifts": [{"from": "the substrate's own line", "eV": {"r²SCAN": 2.48, "HSE06": 2.98, "PBEsol": 2.26}, "initial-state_part_in_r²SCAN_eV": 2.47, "final-state_part_in_r²SCAN_eV": 0.01}], "in_r²SCAN": {"bader_charge_without_and_with_the_hole_e": [-0.7, -0.47], "correction_for_the_hole's_images_already_included_eV": 1.95}}, {"line": "In 3d5/2", "atom": "In7", "which_is": "surface In bonded to 5 O, and to F of the species", "atoms_like_it_with_itself": 2, "bond_lengths_ang": {"O": [2.12, 2.17, 2.22, 2.23, 2.25], "species F": [2.19]}, "height_over_the_clean_face's_outermost_heavy_atom_ang": -1.4, "binding_energy_eV": {"r²SCAN": 448.79, "HSE06": 448.82, "PBEsol": 448.67}, "shifts": [{"from": "the substrate's own line", "eV": {"r²SCAN": 0.54, "HSE06": 0.56, "PBEsol": 0.48}, "initial-state_part_in_r²SCAN_eV": 0.37, "final-state_part_in_r²SCAN_eV": 0.17}], "in_r²SCAN": {"bader_charge_without_and_with_the_hole_e": [1.99, 2.43], "range_of_the_like_atoms'_initial-state_shifts_from_this_one_eV": [0.0, 0.25], "correction_for_the_hole's_images_already_included_eV": 1.73}}], "agreement_of_the_functionals": {"shifts_whose_sign_they_agree_on": 7, "shifts_whose_sign_they_disagree_on": 0, "their_mean_span": "0.23 eV, or 8% of the shifts' mean size"}, "clean_face's_top_atoms'_binding_energies_in_r²SCAN_eV": ["O bonded to H and 2 In, 0.0 Å deep: 535.39", "In bonded to 6 O, 1.2 Å deep: 448.66", "O bonded to H and 3 In, 0.3 Å deep: 536.43", "O bonded to 3 In, 0.8 Å deep: 533.67", "In bonded to 5 O, 1.3 Å deep: 448.44", "O bonded to 4 In, 2.2 Å deep: 533.57", "O bonded to 4 In, 1.9 Å deep: 534.00", "In bonded to 5 O, 1.7 Å deep: 448.78"], "structure": {"about": "In Å, with z along the outward normal. The atoms with lines are numbered, and the rest of the species and the slab's nearest atoms follow.", "cell_ang": [[14.324, 0.0, 0.0], [-7.162, 12.405, 0.0], [0.0, 0.0, 24.0]], "atoms": ["Mo1 0.00 0.00 0.00", "F2 0.96 -0.59 -3.32", "F3 -1.14 0.41 -1.74", "F4 -0.60 1.71 0.42", "In5 -0.97 0.50 -3.85", "O6 0.91 -0.28 1.36", "In7 0.45 -2.71 -3.52", "F -1.60 -0.72 0.57", "F 0.37 -1.60 -0.91", "F 1.35 0.83 -1.03", "O -2.67 1.65 -4.11", "O 0.30 -4.63 -4.42", "O 2.44 -3.39 -2.98", "O -1.43 -1.62 -3.99", "In 2.46 0.93 -3.76", "H 2.49 2.63 -1.53", "O 0.60 1.96 -4.26", "H -1.12 2.92 -1.33", "O -1.10 0.41 -6.04", "O -0.87 -3.89 -2.18", "O 0.78 -2.22 -5.69", "H -0.72 -3.82 -1.23", "O 2.50 2.89 -2.46", "O 3.89 -0.29 -2.84", "O 2.21 0.44 -5.88", "O -1.10 3.45 -2.13", "In 2.24 -5.48 -3.40", "In 0.57 1.71 -6.51", "In 0.84 -4.40 -6.40", "In -1.18 -1.68 -6.39", "In -2.74 1.89 -6.38", "In -1.12 -5.73 -3.37"]}, "run_times": ["the ground state of a slab in VASP, in PBEsol and then r²SCAN and then HSE06, with its answer to a field (145 atoms): 4,798 s on 16 vCPUs (Intel Xeon).", "a core hole of a slab in VASP, in PBEsol and then r²SCAN and then HSE06, 7 runs (145 atoms): 2,992 to 5,377 s each on 16 vCPUs (AMD EPYC, Intel Xeon).", "a core hole of a slab in VASP, in r²SCAN and then HSE06 (145 atoms): 8,906 s on 16 vCPUs (AMD EPYC)."]}